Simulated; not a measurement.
{"formula": "CePdPb", "space_group": "P-62m", "property": "band gap", "method": {"name": "HSE06, without phonons or spin–orbit coupling", "program": "dft", "known_error": "In our tests HSE06 closed several narrow gaps, of up to 0.3 eV, and an optical one of 0.75 eV. A zero can also be false where the real crystal has a lower symmetry."}, "notes": ["The remaining notes are on the crystal's structure and ground state.", "r²SCAN leaves the 4f electron of trivalent Ce at the Fermi level, which can make an insulator a metal. A partly filled 4f shell has several states in r²SCAN, and a calculation can end in one that is up to 0.1 eV per atom above the lowest.", "r²SCAN can give a metal moments that are too large, or that the real one lacks, and can choose the wrong order."], "caution": "The crystal's structure or ground state is in some doubt; see the notes after the results.", "structure": {"cell": {"a": 7.785, "c": 4.185}, "sites": [["Ce", "3f", 0.4118, 0, 0], ["Pd", "1a", 0, 0, 0], ["Pd", "2d", "1/3", "2/3", 0.5], ["Pb", "3g", 0.7448, 0, 0.5]], "relaxed_in": "r²SCAN", "starting_structure": "a calculated one from the Open Quantum Materials Database"}, "values": {"band_gap_eV": 0.0}, "ground_state": {"method": "r²SCAN", "program": "dft", "energy_above_hull_meV_per_atom": 0, "band_gap_eV": 0.0, "band_gap_with_spin_orbit_eV": 0.0, "magnetic_order": "ferromagnetic", "kind_of_order_is_decided_in_this_method": false}, "notes_on_the_results": {"notes": ["Neither spin has a gap at the Fermi level in HSE06.", "The remaining notes are on the crystal's structure and ground state.", "The magnetic order is undecided, since the states that were compared may fill their orbitals differently.", "Spin–orbit coupling takes the ground state's density of states at the Fermi level from 0.37 to 0.00 per eV per atom."]}, "run_times": {"this_property": ["HSE06 single point with band energies (9 atoms, 112 k-points, bands at 9 k-points, spin-polarised): 9.4 min on 16 vCPUs (AMD EPYC).", "HSE06 single point with band energies (9 atoms, 112 k-points, bands at 9 k-points, spin-polarised): 6.1 min on 32 vCPUs (AMD EPYC).", "PBEsol+U single point, 2 runs (9 atoms, 16 k-points, spin-polarised): 19 to 30 s each on 4 vCPUs (AMD EPYC).", "PBEsol+U search for the lowest filling of the orbitals (9 atoms, 16 k-points, spin-polarised, light settings): 27 s on 4 vCPUs (AMD EPYC).", "Together these used 5.8 vCPU-hours."]}}